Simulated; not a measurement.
{"formula": "V4W3", "space_group": "I4/mmm", "property": "relaxed structure and formation energy", "method": {"name": "r²SCAN", "program": "our DFT code", "known_error": "On alloys and other crystals with few anions or none in our tests, it missed measured formation enthalpies by 0.05 eV per atom and volumes by 1.5% on average. Its competing phases and elements may have used any of our builds. Put on one zero, their energies agreed within 0.13 meV per atom in nine of ten, but about one magnetic run in fifty ended in another state."}, "notes": ["A learned potential took the relaxation's first steps, and DFT finished it. No distortion of lower symmetry was looked for, except any that an order of spins or orbitals brings, so the crystal may be unstable against one.", "The values with spin–orbit coupling rest on a further run, with no atom moved. All the others leave it out. In our tests on six compounds, our DFT code and VASP differed by 0.01 eV per atom on average in the coupling's effect on the formation energy.", "The hull is built from a list of measured and predicted phases of these elements, in the same method. Most of those were relaxed by a learned potential and then loosely by DFT, which in a few left the potential's cell as it was.", "In our tests the cohesive energies of 22 transition metals missed by 0.4 eV per atom on average, and a compound carries its elements' errors in proportion.", "The states at the Fermi level are averaged over about 0.1 eV.", "A label such as V1 counts that element's sites, in the structure's order.", "The formation energy is relative to bcc V and bcc W.", "Our list of phases has no other structure of this formula, so none was compared."], "values": {"formation_energy_eV_per_atom": -0.056, "energy_above_hull_meV_per_atom": 17, "cohesive_energy_eV_per_atom": 6.14, "band_gap_eV": 0.0, "states_at_fermi_level_per_eV_per_atom": 1.03, "unenhanced_sommerfeld_coefficient_mJ_per_K2_per_mol_of_atoms": 2.43, "density_g_per_cm3": 12.48, "volume_Å3_per_atom": 14.35, "magnetic_order": "none", "formation_energy_with_spin_orbit_eV_per_atom": -0.046, "band_gap_with_spin_orbit_eV": 0.0, "states_at_fermi_level_with_spin_orbit_per_eV_per_atom": 1.05, "dimensions_of_bonding": 3, "is_polar": false, "nearest_neighbours_Å": {"V–V": 2.63, "V–W": 2.65}, "neighbours": {"V1": "8 V (4 at 2.63 and 4 at 3.07 Å) and 6 W (4 at 2.65, 1 at 2.99 and 1 at 3.13 Å)", "V2": "9 V (4 at 2.63, 1 at 3.02 and 4 at 3.07 Å) and 5 W (4 at 2.65 and 1 at 3.00 Å)", "W1": "10 V (8 at 2.65 and 2 at 2.99 Å) and 4 W at 3.07 Å", "W2": "6 V (4 at 2.65, 1 at 3.00 and 1 at 3.13 Å) and 8 W (4 at 2.70 and 4 at 3.07 Å)"}, "lowest_mixture_of_other_formulas": [{"formula": "VW", "space_group": "Imma", "share_of_atoms": 0.571, "formation_energy_eV_per_atom": -0.083, "structure_is_from": "OQMD"}, {"formula": "V2W", "space_group": "P-3m1", "share_of_atoms": 0.429, "formation_energy_eV_per_atom": -0.06, "structure_is_from": "Alexandria"}], "energy_above_that_mixture_meV_per_atom": 17}, "structure": {"cell": {"a": 3.074, "c": 21.266}, "sites": [["V", "4e", 0, 0, 0.1408], ["V", "4e", 0, 0, 0.429], ["W", "2a", 0, 0, 0], ["W", "4e", 0, 0, 0.2878]], "relaxed_in": "r²SCAN", "before_relaxation": {"source": "a calculated one, made by putting other elements into a structure from the Materials Project or the Crystallography Open Database and relaxing it with the learned potential PET-OMat", "space_group": "I4/mmm", "cell": {"a": 3.09, "c": 21.423}, "sites": [["V", "4e", 0, 0, 0.1406], ["V", "4e", 0, 0, 0.429], ["W", "2a", 0, 0, 0], ["W", "4e", 0, 0, 0.2879]]}}, "notes_on_the_results": {"notes": ["No lower state came from starting with parallel or opposed spins."]}, "run_times": {"relaxation_and_ground_state": ["Our DFT code, r²SCAN single point, 11 runs: from 5 s (7 atoms, 324 k-points, light settings) to 24 s (14 atoms, 162 k-points, spin-polarised, light settings) on 4 vCPUs (AMD EPYC), summing to 2.1 min.", "Our DFT code, r²SCAN single point (14 atoms, 200 k-points, spin-polarised, light settings): 12 s on 16 vCPUs (AMD EPYC).", "Our DFT code, r²SCAN relaxation (7 atoms, 400 k-points, 4 steps): 11 s on 4 vCPUs (AMD EPYC).", "Our DFT code, r²SCAN single point with band energies (7 atoms, 484 k-points, bands at 198 k-points): 13 s on 4 vCPUs (AMD EPYC).", "Our DFT code, r²SCAN single point with density of states (7 atoms, 200 k-points, 1,600-point k-mesh for the density of states): 8 s on 4 vCPUs (AMD EPYC).", "Our DFT code, r²SCAN+SOC single point with density of states (7 atoms, 200 k-points, 1,600-point k-mesh for the density of states): 13 s on 16 vCPUs (AMD EPYC).", "Together these used 17 vCPU-minutes."]}}